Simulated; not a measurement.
{"formula": "SnTaO3", "space_group": "C2", "property": "point defect", "of": {"defect": "Cl on O's site", "site": ["O", "4c", 0.1517, 0.6284, 0.3395]}, "method": {"name": "r²SCAN supercell at one k-point, searched from several starting structures in PBEsol, corrected for its size, and set against HSE06's band edges", "program": "VASP 6.6.1, with our DFT code for the band edges and the permittivity, and pydefect 0.10.1 for the correction", "known_error": "Twenty donors' levels were 0.15 eV from measured ones on average, but the seven deeper than 0.1 eV were 0.4 off and the worst 1.4; formation energies were 0.5 eV off for Schottky and Frenkel pairs, nearly all in halides, and a like calculation of neutral oxygen vacancies was 0.8 eV off; those tests had no host whose gap r²SCAN closes."}, "notes": ["The values leave out spin–orbit coupling."], "caution": "Some of these results are doubtful; see the notes after them.", "structure": {"cell": {"a": 5.303, "b": 9.185, "c": 7.049, "beta": 103.35}, "sites": [["Sn", "2a", 0, 0, 0], ["Sn", "2a", 0, 0.3326, 0], ["Ta", "2b", 0, 0.1632, 0.5], ["Ta", "2b", 0, 0.5016, 0.5], ["O", "4c", 0.0486, 0.3298, 0.3336], ["O", "4c", 0.1436, 0.0267, 0.3299], ["O", "4c", 0.1517, 0.6284, 0.3395]], "relaxed_in": "r²SCAN", "starting_structure": "a calculated one from the Alexandria database"}, "values": {"stable_charges": [1, 0], "transition_levels": [{"charges": "+1/0", "above_valence_band_eV": 0.06, "below_conduction_band_eV": 0.0, "kind": "shallow donor"}], "formation_energy_with_fermi_level_at_valence_band_top_eV": {"+1": -0.27, "0": -0.2}, "formation_energy_with_fermi_level_in_mid_gap_eV": -0.24, "growth_for_these_energies": {"favours_the_defect": "most", "chemical_potentials_from_elements_at_0_K_eV": {"Cl": -1.71, "O": -3.06}, "in_equilibrium_with": ["the phases into which the crystal would decompose, in its place", "elemental Sn", "solid SnTa₂O₆ from the Materials Project", "solid SnCl₂ from the Materials Project", "solid Ta₂O₅ (structure by analogy)"]}}, "ground_state": {"method": "r²SCAN", "program": "our DFT code", "energy_above_hull_meV_per_atom": 108, "magnetic_order": "none"}, "notes_on_the_results": {"notes": ["Its formation energy is below zero at every Fermi level, so either the crystal takes up this defect in bulk, or a competing phase that would limit it isn't listed.", "Charges from +1 to −1 were calculated, in a supercell of 60 atoms whose images lie 9.7 Å apart. There, at one mean-value k-point, away from Γ, VASP relaxed 13 defect structures with PBEsol, and then, with r²SCAN, the best at each charge that the defect held. A relaxation stops, often at its first step in the second functional, once it is predicted to gain under 4 meV more in the first or 8 meV in the second, and that gain is counted. One that runs out of steps may have up to 50 meV left. The size correction (after Kumagai and Oba) uses a static permittivity of 34 to 53 by axis, from our DFT code's perturbation theory with r²SCAN. That functional gives this crystal next to no gap, so the permittivity is a rough one, from a coarse k-mesh that avoids the points of high symmetry. Of three sites it is on the one that is lowest at a charge of +1, by 0.80 and 0.84 eV in PBEsol. Its other charges were started only there, and on another site its levels may differ.", "Aligned by the mean electrostatic potential, HSE06's valence-band top lies 0.12 eV below r²SCAN's, and its conduction-band bottom 0.08 eV below r²SCAN's, whose gap is 0.02 eV with the supercell's settings. Since its bands meet or nearly do, r²SCAN's edges needn't be the same states as HSE06's, so whatever rests on them is rough. Unless it is said below, a deep level stays put while those edges move, so its depth changes by that edge's shift.", "The level (+1/0) is shallow: no deeper state of its electron was found by a search that began in PBEsol, and a hydrogen-like model with a calculated band mass of 0.11 free-electron masses binds it by under 0.01 eV.", "At a charge of +1, it has 2 Ta at 2.54 to 2.59 Å and 3 O at 2.91 Å, where O had 2 Ta at 1.92 to 1.96 Å and 3 O at 2.51 to 2.84 Å, and lies 0.7 Å off the site.", "These energies put the crystal 108 meV per atom above its competing phases of other formulas, so it is taken as level with them, which narrows the chemical potentials' range or fixes them.", "At a charge of −1 the extra electrons spread widely from each of the search's usual starting structures that settled in PBEsol, whose conduction band lies too low. So four distorted starting structures were relaxed again at a k-point where that band lies 0.21 eV higher. The lowest structure that kept those electrons localised was relaxed in r²SCAN at the usual k-point, and kept them there too.", "With the Fermi level at the valence-band top, the formation energy is 3.22 eV at a charge of −1. By these runs that charge is never stable, and in a larger cell the defect may not keep it.", "Cl₂ and O₂ are taken as no richer than at 1000 K and 1 bar, and all else is at 0 K. No growth is in equilibrium with so unstable a crystal. Its own atoms' chemical potentials are on average 0.11 eV higher than those that are used, and one element's may be many times that, which would shift the formation energies, but not the levels. The supercell's shape and volume were held, and the strain around this Cl reaches its images, so the formation energies may be too high or too low.", "The level (+1/0) lies so near the valence-band top that the charge +1 may not be stable. With so narrow a gap in r²SCAN the bands are far from parabolic, so the band mass is rough, and so is a shallow level's depth. Only the nearest neighbours are listed, so longer bonds may be left out.", "The remaining notes are on the crystal's structure and ground state.", "The ground state's bands, in r²SCAN, touch or overlap only slightly, and that functional can close a real gap."]}, "run_times": {"this_property": ["Our DFT code, r²SCAN single point (10 atoms, 75 k-points): 5 s on 4 vCPUs (AMD EPYC 9R45).", "Our DFT code, HSE06 single point with band energies, 6 runs (10 atoms, 80 k-points): from 72 s (bands at 1 k-point) to 3.9 min (bands at 10 k-points) on 16 vCPUs, summing to 16 min.", "Our DFT code, HSE06 single point (10 atoms, 80 k-points): 64 s on 16 vCPUs (AMD EPYC).", "Our DFT code, r²SCAN single point with band energies (10 atoms, 147 k-points, bands at 4 k-points): 10 s on 4 vCPUs (AMD EPYC).", "Our DFT code, r²SCAN DFPT permittivity and Born charges with their ground state (10 atoms, 45 k-points): 6.4 min on 4 vCPUs (Intel Xeon 6975P-C).", "Our DFT code, r²SCAN DFPT Γ-point phonons with their ground state (10 atoms, 45 k-points): 38 min on 4 vCPUs (Intel Xeon Platinum 8488C).", "pydefect, finite-size charge corrections, 13 runs: 2 to 4 s each on 4 vCPUs (Intel Xeon), summing to 40 s.", "Its runs, timed or not, include those on the perfect crystal, and any on an element, but not those behind its hull of competing phases."]}}